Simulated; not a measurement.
{"fragment": "TaNF", "formula": "TaNF", "face": "ε-TaN(10-11)", "about": "Part of a network of reactions for the thermal atomic layer deposition of TaN on itself. The slab was cut from the crystal at rev-vdW-DF2's lattice (a = 5.210, c = 2.913 Å), and is 9.2 Å thick, with its lowest 58% of atoms held and N outermost. In rev-vdW-DF2 it had the lowest surface energy of 12 endings with the film's own formula, of 4 low-index faces that aren't polar, each in its smallest cell. In rev-vdW-DF2's tests of this slab with Cl, CO and an adatom, a finer k-mesh than the energies' moved an energy of adsorption by up to 0.02 eV (0.7%), a wider cell (where the site was the same) by 0.006 eV (0.3%), and more held layers by 0.03 eV (1.1%), where the percentages are of those energies' mean size. Vibrations are taken on a rigid slab, so by the reduced mass the stretch of a bond to one of its N, other than H's, can be a quarter or more too low. The film is taken to be this form of the crystal, though it may grow in another, or be amorphous.", "method": "Plane-wave PAW DFT. rev-vdW-DF2 made the structures and vibrations, from starts that learned potentials proposed, and r²SCAN+rVV10, optB88-vdW and RPBE are single points on those structures. optB88-vdW is close kin to rev-vdW-DF2, so their agreement shows little, and RPBE has no dispersion, so it binds large fragments too weakly. A star marks what is adsorbed. Each fragment is alone in its cell on a clean face, where a film that grows is crowded and rough. Energies are electronic, with no zero-point energy unless they say so. The slab is Ta48N48, with its lowest 56 atoms held, in a cell of 1.12 nm² by 25 Å, with a dipole correction. Its k-mesh is 2×2 shifted for structures and 3×3 shifted for energies, which are extrapolated from a Gaussian smearing of 0.2 eV. Each energy had a search for lower electronic states. rev-vdW-DF2's also tested for a magnet, and the other methods have spin only where it found one. Free molecules and solids were relaxed in rev-vdW-DF2 too, in cells and meshes of their own, and each method has one cutoff for them and the slab. Atoms count as bonded within 1.22 times the sum of their covalent radii plus 0.1 Å, and hollows of different stacking aren't told apart. Wavenumbers are with the slab held still, so by the reduced mass the stretch of a bond to one of its atoms is too low, by up to about half where that atom is much the lighter.", "search": "The learned potential PET-MAD relaxed 112 starts, which were made by docking it at random sites. It then tried 64 changes to the lowest. Another learned potential relaxed 144 more starts. DFT relaxed 3 of the proposed structures.", "known_errors": ["Against 9 binding energies of H, O and small molecules on Ru, Rh and Ir, derived from measurements, the mean absolute error was 0.33 eV (29% of the mean size) in rev-vdW-DF2, 0.49 (43%) in r²SCAN+rVV10, 0.33 (29%) in optB88-vdW and 0.29 (25%) in RPBE. In rev-vdW-DF2, all of them were too strong. RPBE's error is mostly that of NH₃ and two alkanes, which it binds too weakly or not at all. In rev-vdW-DF2, 7 differences between them of over 0.2 eV (0.61 on average) were 25% off, and 100% had the right sign. So rev-vdW-DF2 missed our pass mark (0.2 eV and 25%, with differences under 50% off and 85% right in sign). Trends between faces are barely tested. No measured case had a halogen, a precursor or a large ligand, or was on Mo or a compound.", "In all 26 whole reactions that were checked against tabulated enthalpies (of metal halides, carbonyls and RuO₄), all four methods put the way from the gaseous precursor to the film too far uphill, by a mean 1.6 to 1.9 eV a molecule (47% to 57% of the mean size). Their spread doesn't show this error, and how it's shared among the steps is unknown.", "A random 75 early fragments were searched again, about three times as hard and from another seed. In rev-vdW-DF2 that found a state over 0.1 eV lower (3% of a mean formation energy) in 6 of them, by at most 0.8 eV. The larger ones among them had had about 50 to 65 starts on PET-MAD, where later ones have 112."], "first_starts_that_became_something_else_on_PET-MAD": {"TaN* + F*": 1}, "formation_energy_eV": {"reaction": "Ta(solid) + HF(g) + NH3(g) → TaNF* + 2 H2(g)", "rev-vdW-DF2": -3.09, "r²SCAN+rVV10": -3.2, "optB88-vdW": -3.3, "RPBE": -2.49, "range": "0.81 eV, 27% of their mean size (0.21 eV without RPBE)", "signs": "agree"}, "in_rev-vdW-DF2": {"bonded": "Ta to 2 N and 4 Ta; N to 2 Ta", "bonds_to_the_slab_Å": {"Ta1–N(s)": [1.97, 2.09], "Ta1–Ta(s)": [2.87, 3.01, 3.02, 3.54], "N3–Ta(s)": [2.11, 2.27]}, "own_bonds_Å": {"Ta1–F2": 1.9, "Ta1–N3": 1.89}, "bader_charge_e": 0.08, "bader_charges_e": {"Ta1": 2.17, "F2": -0.68, "N3": -1.41}, "work_function_eV": {"clean": 4.28, "with_it": 4.61}, "d_band_centre_of_the_bonded_atoms_when_clean_eV": 0.95, "largest_move_of_a_slab_atom_Å": 0.18, "wavenumbers_cm-1": "73 82 139 176 191 306 483 629 682", "poses_and_their_eV_above_it_on_the_structures_mesh": [["Ta to 2 N and 4 Ta; N to 2 Ta", 0.0], ["Ta to 2 N and 4 Ta; N to 2 Ta", 0.16], ["Ta to 1 N and 2 Ta; N to 2 Ta", 0.5]], "structure_Å": "Ta1 0.00 0.00 1.07; F2 -0.28 0.59 2.85; N3 1.51 -1.11 0.79; Ta(s) -1.64 0.32 -1.27; Ta(s) 0.32 2.94 -0.88; Ta(s) 0.44 -2.35 -0.77; N(s) 0.43 0.90 -0.77; Ta(s) 2.57 0.20 -0.48; N(s) -1.20 -1.27 0.16"}, "run_times": ["a search for a fragment's poses with the learned potential PET-MAD (99 atoms): 394 s on 16 vCPUs (AMD EPYC).", "relaxations with a learned potential, and not DFT (99 atoms): 20 s on one shared H100.", "rev-vdW-DF2 relaxation of a slab, 4 runs (96 to 99 atoms): 72 to 222 s each on 16 vCPUs (AMD EPYC, Intel Xeon).", "rev-vdW-DF2 single point on a slab, with a search for lower electronic states, 3 runs (96 to 99 atoms): 51 to 1,028 s each on 16 vCPUs (AMD EPYC, Intel Xeon).", "r²SCAN+rVV10 single point on a slab, with a search for lower electronic states, 2 runs (96 to 99 atoms): 418 to 514 s each on 16 vCPUs (AMD EPYC, Intel Xeon).", "optB88-vdW single point on a slab, with a search for lower electronic states, 2 runs (96 to 99 atoms): 78 to 165 s each on 16 vCPUs (AMD EPYC, Intel Xeon).", "RPBE single point on a slab, with a search for lower electronic states, 2 runs (96 to 99 atoms): 72 to 153 s each on 16 vCPUs (AMD EPYC, Intel Xeon).", "rev-vdW-DF2 force constants of an adsorbate by finite differences in the DFT code (99 atoms): 491 s on 16 vCPUs (AMD EPYC)."]}